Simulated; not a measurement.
{"formula": "Sr3YIrO6", "space_group": "R-3c", "property": "refractive index and optical absorption", "method": {"name": "r²SCAN by independent particles, moved to HSE06's gap, without excitons, local fields, phonons or spin–orbit coupling", "program": "dft", "known_error": "In our tests on 54 crystals with direct gaps over 1.2 eV, it missed the refractive index measured below the gap by 3% on average, while Abbe numbers were about a quarter too high, and absorption near the edge was often only half the measured."}, "notes": ["If p, d or f levels of Ir form a band edge, spin–orbit coupling mixes them, which can brighten a weak or forbidden transition, though not one that parity forbids.", "If this gap lies between the filled and the empty d levels of Ir, excitations within that shell can absorb light far below it.", "The onsets share the error of HSE06's gap. We have no test on such crystals, and in our tests on nine compounds of Pd, Pt or Ir without moments, none an oxide, fluoride or chloride, HSE06 missed the measured gap by 0.3 eV on average, either way.", "Coordinates of k are in the reciprocal axes of the conventional cell.", "The remaining notes are on the crystal's structure and ground state.", "In our tests on compounds of Rh, Ir, Pd, Pt or Au with oxygen or a halogen, the gap in r²SCAN was typically 30 to 50% narrower than HSE06's, which may itself be too wide.", "With spin–orbit coupling a gap in r²SCAN is usually too narrow, so it needn't be nearer the real one than the gap without."], "caution": "Some of these results are doubtful; see the notes after them.", "values": {"refractive_index_at_long_wavelengths": 2.07, "electronic_permittivity": 4.28, "refractive_index_at_589_nm": 2.13, "refractive_index_at_589_nm_by_polarisation": {"across c": 2.07, "along c": 2.23}, "birefringence_at_long_wavelengths": 0.134, "birefringence_at_589_nm": 0.155, "abbe_number": 26, "onset_of_direct_absorption_at_1_per_μm_eV": 3.91, "onset_above_band_gap_eV": 0.02, "onset_of_direct_absorption_at_10_per_μm_eV": 4.14, "direct_absorption_at_589_nm_per_μm": 0, "efficiency_of_an_ideal_solar_cell_0.5_μm_thick_by_direct_absorption_percent": 0.1}, "structure": {"cell": {"a": 9.774, "c": 11.408}, "sites": [["Sr", "18e", 0.369, 0, 0.25], ["Y", "6a", 0, 0, 0.25], ["Ir", "6b", 0, 0, 0], ["O", "36f", 0.0224, 0.1793, 0.3869]], "relaxed_in": "r²SCAN", "starting_structure": "a guess, made by putting other elements into another crystal's structure, and relaxing or resizing it with learned potentials"}, "ground_state": {"method": "r²SCAN", "program": "dft", "energy_above_hull_meV_per_atom": 0, "magnetic_order": "none"}, "notes_on_the_results": {"notes": ["Every transition is moved up by 0.99 eV, which makes the least direct gap 3.91 eV, as in HSE06. The band gap in HSE06 is 3.89 eV, and without phonons nothing is absorbed between the two.", "The transition across r²SCAN's least direct gap, at a point near k = (0.1, 0.1, 0), is weak: its Kane energy 2|p|²/m is 0.89 eV, as a mean over polarisations (0.00 across c and 2.7 along c). The first transition at that point whose mean Kane energy is 1 eV or more lies 2.29 eV higher.", "The polarisations' onsets lie close together: their spread, from where one reaches 1 per μm to where all do, is 0.02 eV.", "Up to 11 eV, the mean ε₂, smoothed, has 5 peaks, of which the lowest in energy and the most prominent are 2.0 at 4.3 eV, 6.2 at 6.8 eV, 6.7 at 7.8 eV and 5.2 at 10.1 eV.", "Spin–orbit coupling, which is left out, narrows the least direct gap by 0.16 eV, and may move the onsets by as much."]}, "run_times": {"this_property": ["HSE06 single point with band energies (22 atoms, 32 k-points, bands at 2 k-points): 32 s on 16 vCPUs (AMD EPYC).", "r²SCAN single point with independent-particle optics, 2 runs (22 atoms, 54 k-points): 21 s (1 k-point for the optics, 85 empty bands) and 14 min (117 empty bands) on 4 vCPUs (AMD EPYC).", "Together these used 66 vCPU-minutes."]}}